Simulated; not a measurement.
{"formula": "SrSnO3", "space_group": "I4/mcm", "property": "point defect", "of": {"defect": "V on Sn's site"}, "method": {"name": "HSE06 supercell at one k-point, with the atoms held where r²SCAN left them after a search in PBEsol, and corrected for its size", "program": "VASP 6.6.1, with our DFT code for the band gap and the permittivities, and pydefect 0.10.1 for the correction", "known_error": "Twelve levels of V to Ni in five semiconductors, none an oxide or halide, lay 0.2 eV too near the valence band on average and up to 0.75."}, "notes": ["Charges from +1 to −1 were calculated, in a supercell of 60 atoms whose images lie 9.9 Å apart. There, at one mean-value k-point, away from Γ, VASP relaxed twelve defect structures with PBEsol, and then, with r²SCAN, the best at each charge that the defect held. A relaxation stops, often at its first step in the second functional, once it is predicted to gain under 4 meV more in the first or 8 meV in the second, and that gain is counted. One that runs out of steps may have up to 50 meV left. The size correction (after Kumagai and Oba) uses a static permittivity of 15.2 to 18.8 by axis.", "VASP then ran HSE06 on three of the defect's structures and on the perfect cell, with the atoms held. Those are the states that were stable in r²SCAN or might become so, and the hybrid hasn't tested any other charge. The valence-band top is the perfect cell's highest level, moved by r²SCAN's step from its k-point to the true top, and the gap of 3.5 eV is HSE06's by our DFT code. These values leave out spin–orbit coupling, which hardly changes the ground state's gap.", "Where V has a partly filled d or f shell, its levels are less sure, since its structures and spins are r²SCAN's, and a hybrid too can misplace such a shell.", "Only the nearest neighbours are listed, so longer bonds may be left out.", "The remaining notes are on the crystal's structure and ground state.", "A real form can lie above another if it is made at high pressure or temperature. DFT can also misrank two forms, as r²SCAN puts rutile above anatase, and hcp Co above bcc.", "The gap in r²SCAN is typically 20 to 30% too narrow, by our tests."], "caution": "Some of these results are doubtful; see the notes after them.", "structure": {"cell": {"a": 5.675, "c": 8.225}, "sites": [["Sr", "4b", 0, 0.5, 0.25], ["Sn", "4c", 0, 0, 0], ["O", "4a", 0, 0, 0.25], ["O", "8h", 0.1979, 0.6979, 0]], "relaxed_in": "r²SCAN", "starting_structure": "a calculated one from the Materials Project"}, "values": {"host_band_gap_eV": 3.48, "stable_charges": [1, 0, -1], "transition_levels": [{"charges": "+1/0", "above_valence_band_eV": 1.87, "below_conduction_band_eV": 1.61}, {"charges": "0/-1", "above_valence_band_eV": 2.92, "below_conduction_band_eV": 0.56}]}, "ground_state": {"method": "r²SCAN", "program": "our DFT code", "energy_above_hull_meV_per_atom": 7, "magnetic_order": "none"}, "notes_on_the_results": {"notes": ["As the Fermi level rises through the gap, the defect's charge goes from +1 to 0, then −1. (+1/0) lies 1.87 eV above the valence-band top and 1.61 eV below the conduction-band bottom. (0/−1) lies 2.92 eV above the valence-band top and 0.56 eV below the conduction-band bottom.", "Counting from the valence-band top, the study from r²SCAN's energies, in the same gap, has (+1/0) at 2.54 eV; (0/−1) at 3.39 eV.", "At a charge of +1, it has 6 O at 1.90 to 1.95 Å, where Sn had 6 O at 2.05 Å. At a charge of 0, with one unpaired electron and 89% of the atoms' spin on one V, it has 6 O at 1.90 to 2.03 Å, where Sn had 6 O at 2.05 Å. At a charge of −1, with two unpaired electrons and 98% of the atoms' spin on one V, it has 6 O at 2.02 to 2.06 Å, where Sn had 6 O at 2.05 Å.", "HSE06 often makes so wide a gap too narrow, by a few tenths of an eV or, in the widest, by over 2 eV, so levels may lie further from one edge or both than is given, and one just inside the true gap may be missed.", "The remaining notes are on the crystal's structure and ground state.", "The crystal lies 7 meV per atom above another structure of this formula, a measured one (COD 9014162) in space group Pnma."]}, "run_times": {"this_property": ["Our DFT code, HSE06 single point with band energies (10 atoms, 75 k-points, bands at 3 k-points): 27 s on 16 vCPUs (AMD EPYC).", "Our DFT code, r²SCAN single point with band energies (10 atoms, 5×5×5 k-mesh, bands at 4 k-points): 6 s on 4 vCPUs (AMD EPYC).", "Our DFT code, r²SCAN DFPT Γ-point phonons, permittivity and Born charges with their ground state (10 atoms, 5×5×5 k-mesh, further k-points of its own for the field's response): 19 s on 16 vCPUs (AMD EPYC).", "pydefect, finite-size charge corrections, 13 runs: 2 to 3 s each on 4 vCPUs, summing to 34 s.", "Its runs, timed or not, include those on the perfect crystal, and the semilocal search for the defect's structures."]}}